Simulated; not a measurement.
{"formula": "Zn4Be3Si3O12S", "space_group": "P-43n", "property": "dielectric response", "method": {"name": "r²SCAN perturbation theory, at 0 K", "program": "dft", "known_error": "In our tests against measurements, in r²SCAN, electronic permittivities of main-group and closed-shell compounds were typically 4% too high (65 crystals), and static ones under 20 were 4% off (85, mostly measured at room temperature)."}, "notes": ["The indices and the reflectance, at normal incidence, hold well below the gap and above the vibrations, and the polarisability is by Clausius and Mossotti's relation.", "Tensors have x along a and y in the plane of a and b, and a Born tensor is that of the atom at its site's listed position, with a row for each direction of the field.", "The listed frequencies are harmonic, at Γ and transverse, with each degenerate set given once. Stability away from Γ wasn't calculated.", "The static permittivity is for a cell that keeps its shape, so it leaves out any part from a piezoelectric strain.", "The remaining notes are on the crystal's structure and ground state.", "The gap in r²SCAN is typically 20 to 30% too narrow, by our tests."], "values": {"static_permittivity": 6.39, "electronic_permittivity": 3.07, "ionic_permittivity": 3.32, "refractive_index": 1.75, "principal_refractive_indices": [1.751, 1.751, 1.751], "birefringence": 0.0, "reflectance_below_the_gap": 0.075, "electronic_polarisability_Å3_per_formula_unit": 25.9, "static_permittivity_tensor": [[6.39, 0, 0], [0, 6.39, 0], [0, 0, 6.39]], "electronic_permittivity_tensor": [[3.07, 0, 0], [0, 3.07, 0], [0, 0, 3.07]], "born_charges_e": [{"site": "Zn", "mean": 2.06, "tensor": [[2.06, 0.08, 0.17], [0.17, 2.06, 0.08], [0.08, 0.17, 2.06]]}, {"site": "Be", "mean": 1.92, "tensor": [[2.01, 0, 0], [0, 1.88, -0.05], [0, 0.05, 1.88]]}, {"site": "Si", "mean": 3.15, "tensor": [[3.13, 0, 0], [0, 3.17, 0.33], [0, -0.33, 3.17]]}, {"site": "O", "mean": -1.85, "tensor": [[-2.09, 0.23, 0.08], [0.09, -1.76, -0.52], [0.07, -0.52, -1.69]]}, {"site": "S", "mean": -1.3}], "infrared_active_frequencies_cm-1": [132, 140, 169, 177, 247, 303, 332, 373, 414, 531, 540, 576, 731, 768, 787, 916, 930, 952], "permittivity_that_each_adds": [0.02, 0.0, 0.28, 0.85, 0.17, 0.37, 0.02, 0.0, 0.04, 0.25, 0.25, 0.0, 0.34, 0.06, 0.12, 0.37, 0.08, 0.1], "other_optical_frequencies_cm-1": [100, 129, 142, 171, 177, 196, 210, 211, 231, 240, 244, 279, 305, 310, 327, 351, 380, 388, 446, 469, 520, 558, 621, 631, 639, 641, 707, 750, 773, 778, 887, 914, 936, 939, 959, 979, 1013], "highest_polar_longitudinal_frequency_cm-1": 1034}, "structure": {"cell": {"a": 8.102}, "sites": [["Zn", "8e", 0.1657, 0.1657, 0.1657], ["Be", "6c", 0.25, 0.5, 0], ["Si", "6d", 0.25, 0, 0.5], ["O", "24i", 0.0941, 0.3622, 0.6378], ["S", "2a", 0, 0, 0]], "relaxed_in": "r²SCAN", "starting_structure": "a calculated one from the Materials Project"}, "ground_state": {"method": "r²SCAN", "program": "dft", "energy_above_hull_meV_per_atom": 0, "magnetic_order": "none"}, "notes_on_the_results": {"notes": ["Of the 3.32 that the ions add to the mean permittivity, 0.85 comes from the vibration at 177 cm⁻¹ (kinetic energy 62% O and 26% Zn), 0.37 from that at 303 cm⁻¹ (80% S and 15% Zn) and 0.37 from that at 916 cm⁻¹ (64% O and 35% Si). The lowest vibration that adds 0.1 or more is at 169 cm⁻¹ (49% O, 34% Zn and 13% Si), and adds 0.28. The polar vibrations' mean frequency, weighted by what each adds and taken over inverse squares, is 264 cm⁻¹.", "The lowest optical vibration's kinetic energy is 75% Zn and 14% S, and the highest one's 57% O and 38% Si."]}, "run_times": {"this_property": ["r²SCAN DFPT Γ-point phonons, permittivity and Born charges with their ground state (46 atoms, 3×3×3 k-mesh, further k-points of its own for the field's response): 85 s on 16 vCPUs (AMD EPYC)."]}}